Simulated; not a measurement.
{"material": "amorphous SiO₂/largely crystalline HfO₂ with an oxide layer of 75% Ba and 25% Po", "family": "dipole layers between amorphous silica and largely crystalline hafnia", "design": {"dopant": "Ba", "codopant": "Po", "share": 25}, "added_cations_1e14_per_cm2": {"Ba": 5.44, "Po": 1.81}, "method": "Learned potentials made this structure. NEP89 quenched the two films, and PET-MAD relaxed them, and then, with every mass set to 25 u, melted the middle of the stack at 5000 K, held it at 3200 K for 4.5 ps, cooled it to 1400 K in 9 ps and then to 100 K, and relaxed it. r²SCAN at 500 eV (PAW, Γ point, dipole correction) then relaxed it for up to 12 steps, towards 0.12 eV/Å. Atoms tagged 0 stayed where the potentials put them, and those tagged 2 moved as one body. The undoped stacks' and crystalline oxides' values were calculated beforehand in the DFT code, with the same PAW files. A threshold shift is the vacuum step of a blank, which is the same stack with a layer of HfO₂, less this stack's.", "check_against_measurements": "This method missed its check: for six elements, differences between mean shifts were 0.32 V off, where 0.25 was allowed and predicting no change gives 0.44. That supports a large change's direction, and not its size. The other quantities are unchecked. No measured shift was compared for Ba. No measured shift was compared for Po.", "limits": "There is no silicon channel, gate metal or fixed charge, and the layer was put at the interface by hand. The potentials have no explicit long-range electrostatics. PET-MAD's energies favour large dipoles more than r²SCAN's do, so it probably exaggerates differences between layers. The slab's free faces can set its gap. The melt's height is fixed by an assumed volume for each oxide, which the added thickness mostly repeats.", "note": "This is one small glass. Its step scatters from glass to glass by 0.6 to 1.2 V, depending on the layer, so only the mean of many is a prediction. A state's shares are as the DFT code divides it among the atoms, and another division would give other shares.", "zero_of_the_shifts": "The blank only adds HfO₂ to HfO₂, which should shift nothing, yet its vacuum step lies 0.26 ± 0.05 V from that of the stack with no layer, for an unknown cause. So the zero of these shifts is unsure by about that much, and those from the blank were mostly more negative than the measured ones.", "threshold_shift_of_all_cells_V": {"mean": -1.208, "standard_error": 0.083, "cells": 128, "mean_from_the_stack_with_no_layer": -0.944}, "r2SCAN": {"vacuum_step_hafnia_less_silica_eV": -1.071, "slab_gap_eV": 3.926, "highest_filled_state_shares": {"Si": 0.04, "O": 0.93, "Hf": 0.01, "Ba": 0.02, "Po": 0.0}, "lowest_empty_state_shares": {"Si": 0.01, "O": 0.49, "Hf": 0.02, "Ba": 0.11, "Po": 0.37}, "threshold_shift_V": -0.534, "largest_force_left_eV_per_angstrom": 0.105, "dopants": {"Ba": {"effective_coordination_number": 5.24, "oxygen_bond_angstrom": 2.682, "share_of_its_oxygens_on_Si": 0.72, "share_of_its_oxygens_on_Hf": 0.28}, "Po": {"effective_coordination_number": 3.76, "oxygen_bond_angstrom": 2.065, "share_of_its_oxygens_on_Si": 0.25, "share_of_its_oxygens_on_Hf": 0.5}}, "Si_O_Si_bridges": 42, "oxygens_on_one_Si": 12, "O_O_bonds": 0}, "structure_from_the_learned_potentials": {"cell_angstrom": [10.5, 10.5, 30.0], "elements": "Si Si O O Si O O Si O Si Si Si O O O O Si Si O O O O Si O O O O O Si O Si O O O O O Si O Si O Si O O O O O O O O O Si O Si Si Si Si O Si O O O O O Si Si O O O O O O Si O Hf O Hf O O O O O O O O O Hf O Hf Hf O O O O O O Hf Hf O Hf Hf O O O O O O Hf Hf O Hf Hf Hf O O Hf O Hf O O Hf O Hf O O Hf Hf O Hf O O O O O O Hf O O O O Hf O Hf O O O Ba Po O Po Ba O Ba Ba O Ba O O O O Ba O O", "tags": "011000010001101000101101010110100101011010111000000101110001111011010101222121111121211212211212111121122221112122212222222212112221112211221111111111111111111111", "positions_angstrom": [[4.136, 7.156, 6.455], [7.481, 0.481, 11.662], [7.65, 1.972, 10.927], [8.192, 3.64, 8.773], [0.783, 10.255, 6.107], [3.46, 0.611, 9.139], [5.888, 6.121, 8.674], [4.705, 5.931, 11.671], [10.328, 5.417, 8.052], [1.398, 2.364, 6.6], [1.23, 7.497, 6.026], [9.146, 5.75, 14.159], [8.115, 9.688, 10.869], [1.045, 3.868, 6.176], [2.254, 3.012, 10.054], [9.166, 0.664, 8.972], [3.33, 0.616, 7.532], [4.938, 7.411, 9.07], [4.628, 6.378, 13.194], [4.761, 0.127, 6.992], [4.888, 2.123, 13.289], [6.904, 3.028, 17.657], [5.347, 4.935, 7.651], [3.265, 0.755, 11.7], [4.253, 4.158, 8.561], [8.978, 1.676, 18.708], [7.31, 9.97, 7.208], [1.159, 6.698, 10.177], [8.99, 8.327, 10.715], [4.71, 5.647, 6.336], [8.516, 3.168, 10.277], [0.608, 2.029, 7.981], [0.932, 1.259, 5.471], [0.972, 0.541, 10.231], [3.703, 7.352, 8.014], [3.602, 4.876, 11.138], [5.804, 9.42, 7.276], [4.842, 2.631, 10.611], [7.622, 5.678, 11.738], [8.168, 1.87, 6.826], [0.031, 1.49, 9.362], [9.794, 10.191, 6.703], [7.991, 0.631, 13.166], [5.831, 0.325, 11.566], [2.054, 7.539, 12.69], [0.265, 6.257, 5.583], [1.03, 7.616, 7.655], [5.348, 8.243, 6.208], [2.071, 10.156, 7.125], [5.714, 8.797, 8.78], [7.937, 3.423, 7.2], [10.063, 2.673, 10.364], [8.584, 0.428, 7.45], [2.521, 0.147, 10.373], [3.69, 3.632, 10.001], [1.374, 7.906, 11.313], [6.418, 3.913, 7.023], [10.377, 4.962, 6.489], [2.784, 7.264, 5.598], [4.619, 7.273, 10.665], [10.368, 8.533, 11.552], [8.573, 4.496, 11.191], [10.443, 5.576, 13.281], [0.256, 6.779, 8.82], [4.744, 1.568, 11.821], [8.027, 7.164, 11.325], [2.973, 2.084, 6.902], [9.451, 7.72, 9.258], [0.846, 8.879, 5.256], [6.141, 5.241, 11.337], [8.918, 4.305, 6.245], [7.896, 1.756, 17.436], [3.533, 0.341, 24.68], [10.153, 7.339, 23.217], [6.019, 2.09, 22.917], [5.737, 7.214, 19.255], [6.017, 5.589, 22.924], [2.167, 7.429, 20.826], [7.34, 0.238, 20.579], [7.317, 3.591, 20.561], [7.028, 5.537, 19.03], [2.147, 0.52, 20.277], [0.768, 9.087, 22.924], [10.381, 4.19, 17.45], [0.765, 5.59, 22.93], [8.302, 5.529, 20.638], [9.693, 9.09, 19.026], [2.24, 2.09, 24.309], [3.241, 9.214, 20.557], [8.781, 3.838, 24.685], [8.742, 2.095, 22.721], [1.277, 2.925, 14.99], [4.709, 3.883, 21.06], [3.495, 2.096, 22.725], [2.196, 3.731, 20.714], [10.152, 3.839, 23.214], [3.45, 2.041, 20.593], [6.262, 7.72, 17.328], [0.636, 4.018, 19.439], [8.405, 1.857, 20.681], [6.018, 9.088, 22.921], [8.851, 1.973, 16.1], [9.833, 3.792, 21.004], [3.493, 9.087, 22.728], [3.531, 3.839, 24.683], [8.739, 5.588, 22.728], [2.239, 5.588, 24.313], [0.557, 0.221, 18.927], [7.094, 0.413, 17.1], [8.55, 9.146, 20.659], [2.239, 9.088, 24.312], [0.319, 2.372, 16.514], [8.782, 0.342, 24.675], [8.78, 7.339, 24.687], [7.488, 9.088, 24.309], [9.909, 7.42, 21.109], [10.156, 0.34, 23.208], [6.34, 3.838, 24.734], [3.49, 5.588, 22.727], [7.49, 2.09, 24.305], [3.53, 7.338, 24.682], [4.906, 0.34, 23.21], [6.342, 0.341, 24.735], [1.09, 3.838, 24.741], [3.232, 5.614, 20.614], [7.488, 5.588, 24.312], [9.7, 5.723, 19.282], [5.775, 3.85, 19.216], [1.093, 0.34, 24.735], [1.09, 7.341, 24.744], [6.34, 7.34, 24.737], [6.358, 8.729, 14.586], [4.566, 8.889, 19.127], [1.781, 9.059, 18.904], [4.902, 3.839, 23.209], [8.742, 9.085, 22.726], [4.691, 7.174, 21.08], [9.948, 0.408, 20.994], [0.768, 2.091, 22.921], [4.903, 7.337, 23.211], [4.519, 5.536, 18.983], [0.648, 7.427, 19.387], [7.358, 7.514, 20.485], [1.762, 5.663, 19.139], [0.521, 0.38, 16.929], [8.719, 9.708, 15.344], [9.118, 5.82, 17.1], [7.706, 5.585, 13.36], [5.675, 7.097, 15.447], [7.093, 2.854, 14.255], [8.984, 4.583, 15.297], [4.666, 10.413, 17.215], [4.259, 8.98, 12.909], [4.487, 2.29, 18.914], [1.313, 3.558, 12.392], [3.87, 7.959, 15.586], [9.124, 7.082, 15.102], [4.505, 0.347, 21.161], [2.397, 9.042, 10.617], [1.762, 6.494, 15.039], [1.149, 2.288, 18.531], [0.258, 7.021, 17.265]]}, "structure_after_r2SCAN": {"cell_angstrom": [10.5, 10.5, 30.0], "elements": "Si Si O O Si O O Si O Si Si Si O O O O Si Si O O O O Si O O O O O Si O Si O O O O O Si O Si O Si O O O O O O O O O Si O Si Si Si Si O Si O O O O O Si Si O O O O O O Si O Hf O Hf O O O O O O O O O Hf O Hf Hf O O O O O O Hf Hf O Hf Hf O O O O O O Hf Hf O Hf Hf Hf O O Hf O Hf O O Hf O Hf O O Hf Hf O Hf O O O O O O Hf O O O O Hf O Hf O O O Ba Po O Po Ba O Ba Ba O Ba O O O O Ba O O", "tags": "011000010001101000101101010110100101011010111000000101110001111011010101222121111121211212211212111121122221112122212222222212112221112211221111111111111111111111", "positions_angstrom": [[4.136, 7.156, 6.455], [7.481, 0.444, 11.593], [7.668, 1.961, 10.924], [8.192, 3.64, 8.773], [0.783, 10.255, 6.107], [3.46, 0.611, 9.139], [5.888, 6.121, 8.674], [4.674, 5.921, 11.667], [10.328, 5.417, 8.052], [1.398, 2.364, 6.6], [1.23, 7.497, 6.026], [9.385, 5.453, 14.115], [8.074, 9.658, 10.766], [1.045, 3.868, 6.176], [2.275, 2.96, 10.045], [9.166, 0.664, 8.972], [3.33, 0.616, 7.532], [4.938, 7.411, 9.07], [4.478, 6.352, 13.187], [4.761, 0.127, 6.992], [4.964, 2.097, 13.253], [7.09, 2.494, 17.487], [5.347, 4.935, 7.651], [3.286, 0.756, 11.699], [4.253, 4.158, 8.561], [9.176, 1.189, 18.602], [7.31, 9.97, 7.208], [1.164, 6.74, 10.172], [8.969, 8.311, 10.682], [4.71, 5.647, 6.336], [8.524, 3.171, 10.273], [0.608, 2.029, 7.981], [0.932, 1.259, 5.471], [0.974, 0.567, 10.26], [3.703, 7.352, 8.014], [3.609, 4.854, 11.112], [5.804, 9.42, 7.276], [4.864, 2.627, 10.585], [7.66, 5.67, 11.79], [8.168, 1.87, 6.826], [0.031, 1.494, 9.363], [9.794, 10.191, 6.703], [8.002, 0.509, 13.096], [5.833, 0.301, 11.493], [2.011, 7.711, 12.695], [0.265, 6.257, 5.583], [1.03, 7.616, 7.655], [5.348, 8.243, 6.208], [2.071, 10.156, 7.125], [5.714, 8.797, 8.78], [7.937, 3.423, 7.2], [10.067, 2.678, 10.359], [8.584, 0.428, 7.45], [2.528, 0.162, 10.37], [3.691, 3.619, 9.992], [1.365, 7.968, 11.278], [6.418, 3.913, 7.023], [10.377, 4.962, 6.489], [2.784, 7.264, 5.598], [4.613, 7.266, 10.665], [10.349, 8.58, 11.5], [8.561, 4.512, 11.144], [10.668, 5.252, 13.213], [0.256, 6.779, 8.82], [4.78, 1.556, 11.785], [8.053, 7.167, 11.39], [2.973, 2.084, 6.902], [9.422, 7.676, 9.241], [0.846, 8.879, 5.256], [6.15, 5.286, 11.455], [8.918, 4.305, 6.245], [8.117, 1.234, 17.324], [3.797, -0.282, 24.594], [10.417, 6.715, 23.131], [6.283, 1.466, 22.83], [5.993, 6.612, 19.146], [6.281, 4.965, 22.838], [2.431, 6.805, 20.766], [7.614, -0.356, 20.475], [7.568, 2.984, 20.46], [7.308, 4.942, 18.936], [2.428, -0.095, 20.183], [1.032, 8.464, 22.838], [10.675, 3.599, 17.294], [1.03, 4.966, 22.844], [8.577, 4.942, 20.551], [9.962, 8.444, 18.98], [2.504, 1.466, 24.222], [3.518, 8.594, 20.477], [9.046, 3.214, 24.599], [9.007, 1.471, 22.635], [1.463, 2.007, 14.844], [4.965, 3.282, 20.97], [3.76, 1.473, 22.638], [2.443, 3.09, 20.618], [10.417, 3.215, 23.128], [3.715, 1.424, 20.524], [6.502, 7.121, 17.203], [0.897, 3.375, 19.332], [8.671, 1.27, 20.596], [6.282, 8.464, 22.835], [9.059, 1.493, 15.99], [10.099, 3.16, 20.908], [3.758, 8.463, 22.642], [3.795, 3.215, 24.597], [9.004, 4.964, 22.642], [2.503, 4.964, 24.227], [0.81, -0.434, 18.87], [7.358, -0.132, 16.993], [8.792, 8.542, 20.585], [2.503, 8.464, 24.226], [0.543, 1.698, 16.444], [9.046, -0.282, 24.589], [9.044, 6.715, 24.601], [7.752, 8.464, 24.223], [10.14, 6.76, 21.028], [10.42, -0.284, 23.122], [6.605, 3.214, 24.648], [3.754, 4.964, 22.641], [7.754, 1.466, 24.219], [3.794, 6.714, 24.596], [5.17, -0.284, 23.124], [6.607, -0.283, 24.648], [1.354, 3.214, 24.654], [3.5, 4.986, 20.534], [7.752, 4.964, 24.226], [9.97, 5.079, 19.187], [6.027, 3.274, 19.13], [1.357, -0.284, 24.649], [1.354, 6.717, 24.658], [6.604, 6.716, 24.651], [6.534, 8.372, 14.46], [4.824, 8.274, 19.039], [2.046, 8.433, 18.838], [5.166, 3.215, 23.123], [9.006, 8.461, 22.64], [4.96, 6.549, 20.98], [10.213, -0.199, 20.882], [1.032, 1.467, 22.835], [5.167, 6.713, 23.125], [4.774, 4.936, 18.878], [0.924, 6.796, 19.339], [7.615, 6.92, 20.373], [2.024, 5.027, 19.086], [0.633, -0.292, 16.87], [8.885, 9.335, 15.077], [9.456, 5.266, 17.034], [7.89, 5.494, 13.389], [5.748, 6.805, 15.326], [7.194, 2.624, 14.37], [9.175, 4.202, 15.153], [4.923, 9.975, 17.26], [4.318, 8.978, 12.958], [4.748, 1.702, 18.837], [1.404, 3.1, 12.486], [4.075, 7.838, 15.613], [9.501, 6.722, 15.124], [4.775, -0.275, 21.068], [2.404, 9.057, 10.558], [1.882, 6.546, 14.925], [1.402, 1.636, 18.435], [0.59, 6.422, 17.244]]}, "run_times": ["melt and quench of 2 cells with the learned potential PET-MAD, 64 runs (162 atoms): 1,970 to 12,846 s each on 4 vCPUs (AMD EPYC, Intel Xeon).", "r²SCAN relaxation, 128 runs (162 atoms): 371 to 2,532 s each on 16 vCPUs (AMD EPYC, Intel Xeon).", "HSE06 single point, 4 runs (162 atoms): 584 to 1,464 s each on 16 vCPUs (AMD EPYC, Intel Xeon)."]}